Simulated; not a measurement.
{"formula": "K3Pr2HoSe6", "space_group": "C2/m", "property": "relaxed structure and formation energy", "method": {"name": "r²SCAN+rVV10", "program": "our DFT code"}, "notes": ["A learned potential took the relaxation's first steps, and DFT finished it. No distortion of lower symmetry was looked for, except any that an order of spins or orbitals brings, so the crystal may be unstable against one.", "The hull is built from a list of measured and predicted phases of these elements, in the same method. Most of those were relaxed by a learned potential and then loosely by DFT, which in a few left the potential's cell as it was.", "A label such as K1 counts that element's sites, in the structure's order.", "The formation energy is relative to bcc K, double hcp Pr, hcp Ho (taken without spin, though weak 5d moments would lower that metal by about 20 meV per atom in r²SCAN with 4f frozen) and trigonal Se.", "Our list of phases has no other structure of this formula, so none was compared.", "Pr and Ho are calculated as trivalent, with their 4f electrons held in the core, so those moments and levels are left out. Their PAW files are pslibrary's, regenerated with an added f projector that was set by agreement with VASP.", "Holding 4f in the core leaves false steps in formation energy from one lanthanide to the next. The energy above the hull mostly cancels these steps. A frozen 4f shell overstates the lanthanides' contraction. In our r²SCAN tests against measured cells, insulators' volumes were typically 2% too large with Pr or Nd and 1 to 2% too small with Dy to Tm, against 0.5% too large with Y, La or Lu.", "The gap in r²SCAN+rVV10 is usually too narrow, but the 4f levels that are left out, above all Pr's and Tb's, can really lie inside a wide gap, and make the real one narrower still."], "structure": {"cell": {"a": 7.416, "b": 12.846, "c": 7.961, "beta": 108.11}, "sites": [["K", "2a", 0, 0, 0], ["K", "4g", 0, 0.3312, 0], ["Pr", "4h", 0, 0.1664, 0.5], ["Ho", "2d", 0, 0.5, 0.5], ["Se", "4i", 0.2491, 0, 0.713], ["Se", "8j", 0.2318, 0.3389, 0.7125]], "relaxed_in": "r²SCAN+rVV10", "before_relaxation": {"source": "a calculated one from the Alexandria database", "space_group": "C2/m", "cell": {"a": 7.483, "b": 12.962, "c": 8.101, "beta": 107.96}, "sites": [["K", "2a", 0, 0, 0], ["K", "4g", 0, 0.3319, 0], ["Pr", "4h", 0, 0.1665, 0.5], ["Ho", "2d", 0, 0.5, 0.5], ["Se", "4i", 0.2471, 0, 0.7094], ["Se", "8j", 0.2312, 0.3385, 0.7094]]}}, "values": {"formation_energy_eV_per_atom": -2.031, "energy_above_hull_meV_per_atom": 5, "band_gap_eV": 2.18, "gap_is_direct": false, "least_direct_gap_eV": 2.57, "density_g_per_cm3": 4.78, "volume_Å3_per_atom": 30.04, "magnetic_order_without_4f_moments": "none", "dimensions_of_bonding": 3, "is_polar": false, "nearest_neighbours_Å": {"Ho–Se": 2.88, "Pr–Se": 2.98, "K–Se": 3.26}, "neighbours": {"K1": "6 Se (4 at 3.26 and 2 at 3.36 Å) [KSe₆ octahedron, angles 79 to 101°]", "K2": "6 Se (2 at 3.26, 2 at 3.28 and 2 at 3.34 Å) [KSe₆ octahedron, angles 78 to 100°]", "Pr": "6 Se (2 at 2.98 and 4 at 2.99 Å) [PrSe₆ octahedron, angles 84 to 94°]", "Ho": "6 Se at 2.88 Å [HoSe₆ octahedron]", "Se1": "1 Ho at 2.88 Å, 2 Pr at 2.98 Å and 3 K (2 at 3.28 and 1 at 3.36 Å)", "Se2": "1 Ho at 2.88 Å, 2 Pr at 2.99 Å and 3 K (2 at 3.26 and 1 at 3.34 Å)"}, "lowest_mixture_of_other_formulas": [{"formula": "KPrSe2", "space_group": "R-3m", "share_of_atoms": 0.667, "formation_energy_eV_per_atom": -2.027, "structure_is_by_analogy": true}, {"formula": "KHoSe2", "space_group": "R-3m", "share_of_atoms": 0.333, "formation_energy_eV_per_atom": -2.055, "structure_is_by_analogy": true}], "energy_above_that_mixture_meV_per_atom": 5}, "notes_on_the_results": {"notes": ["Through its 6 Se, Pr shares edges with 3 Pr and 3 Ho. Through its 6 Se, Ho shares edges with 6 Pr. That count leaves out K.", "No moments survive from a start with parallel spins.", "The band gap is indirect, from Γ to the zone-boundary point k = (0, 1, 0). The least direct gap lies at the zone-boundary point k = (0.5, 0.5, −0.5). Here k is in the reciprocal axes of the conventional cell."], "on_the_method": {"known_error": "On compounds with a large volume per atom in our tests, it missed measured formation enthalpies by 0.06 eV per atom and volumes by 1.7% on average. Its competing phases and elements may have used any of our builds. Put on one zero, their energies agreed within 0.13 meV per atom in nine of ten, but about one magnetic run in fifty ended in another state."}}, "run_times": {"relaxation_and_ground_state": ["The learned potential PET-OMat, first guess at the structure, which DFT may not use (12 atoms): 8 s on 4 vCPUs (Intel Xeon).", "Our DFT code, r²SCAN+rVV10 single point (12 atoms, 3×3×3 k-mesh, spin-polarised): 11 s on 4 vCPUs (AMD EPYC).", "Our DFT code, r²SCAN+rVV10 single point (12 atoms, 108 k-points): 9 s on 16 vCPUs (Intel Xeon).", "Our DFT code, r²SCAN+rVV10 relaxation (12 atoms, 3×3×3 k-mesh, 5 steps): 5 s on 16 vCPUs (AMD EPYC).", "Our DFT code, r²SCAN+rVV10 single point with band energies, 2 runs (12 atoms, 3×3×3 k-mesh): 10 s (bands at 69 k-points) and 10 s (bands at 47 k-points) on 16 vCPUs (Intel Xeon).", "Our DFT code, r²SCAN+rVV10 single point with band energies (12 atoms, 3×3×3 k-mesh, bands at 15 k-points): 8 s on 4 vCPUs (AMD EPYC).", "Together these used 11 vCPU-minutes."]}}